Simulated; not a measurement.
{"formula": "CaNi2Ga2", "space_group": "I4/mmm", "property": "relaxed structure and formation energy", "method": {"name": "r²SCAN", "program": "dft", "known_error": "On magnetic metals in our tests, it missed measured formation enthalpies by 0.08 eV per atom and volumes by 2% on average. Its competing phases and elements may have used any of our builds. Put on one zero, their energies agreed within 0.13 meV per atom in nine of ten, but about one magnetic run in fifty ended in another state."}, "notes": ["A learned potential took the relaxation's first steps, and DFT finished it. No distortion of lower symmetry was looked for, except any that an order of spins or orbitals brings, so the crystal may be unstable against one.", "The hull is built from a list of measured and predicted phases of these elements, in the same method. Most of those were relaxed by a learned potential and then loosely by DFT, which in a few left the potential's cell as it was.", "In our tests the cohesive energies of 22 transition metals missed by 0.4 eV per atom on average, and a compound carries its elements' errors in proportion.", "The states at the Fermi level are averaged over about 0.1 eV.", "The formation energy is relative to fcc Ca, ferromagnetic fcc Ni and α-Ga."], "caution": "Some of these results are doubtful; see the notes after them.", "values": {"formation_energy_eV_per_atom": -0.442, "energy_above_hull_meV_per_atom": 52, "cohesive_energy_eV_per_atom": 3.86, "band_gap_eV": 0.0, "states_at_fermi_level_per_eV_per_atom": 0.48, "unenhanced_sommerfeld_coefficient_mJ_per_K2_per_mol_of_atoms": 1.12, "density_g_per_cm3": 5.96, "volume_Å3_per_atom": 16.55, "magnetic_order": "antiferromagnetic", "kind_of_order_is_decided_in_this_method": false, "net_moment_μB_per_formula_unit": 0.0, "dimensions_of_bonding": 3, "is_polar": false, "nearest_neighbours_Å": {"Ni–Ga": 2.36, "Ca–Ga": 3.13}, "neighbours": {"Ca": "8 Ga at 3.13 Å and 8 Ni at 3.27 Å", "Ni": "4 Ga at 2.36 Å, 4 Ni at 2.83 Å and 4 Ca at 3.27 Å [distorted cuboctahedron]", "Ga": "4 Ni at 2.36 Å, 1 Ga at 2.67 Å and 4 Ca at 3.13 Å"}, "shortest_distances_of_other_pairs_Å": {"Ca–Ca": 4.0}, "lowest_mixture_of_other_formulas": [{"formula": "CaNi2Ga3", "space_group": "Cmcm", "share_of_atoms": 0.343, "formation_energy_eV_per_atom": -0.514, "structure_is_from": "the Materials Project"}, {"formula": "CaNi3Ga2", "space_group": "P6/mmm", "share_of_atoms": 0.343, "formation_energy_eV_per_atom": -0.461, "structure_is_from": "OQMD"}, {"formula": "Ca3Ni4Ga4", "space_group": "I-43m", "share_of_atoms": 0.314, "formation_energy_eV_per_atom": -0.508, "structure_is_from": "the Materials Project"}], "energy_above_that_mixture_meV_per_atom": 52}, "structure": {"cell": {"a": 3.997, "c": 10.356}, "sites": [["Ca", "2a", 0, 0, 0], ["Ni", "4d", 0, 0.5, 0.25], ["Ga", "4e", 0, 0, 0.3709]], "relaxed_in": "r²SCAN", "before_relaxation": {"source": "a calculated one from the Alexandria database", "space_group": "I4/mmm", "cell": {"a": 4.033, "c": 10.469}, "sites": [["Ca", "2a", 0, 0, 0], ["Ni", "4d", 0, 0.5, 0.25], ["Ga", "4e", 0, 0, 0.3725]]}}, "notes_on_the_results": {"notes": ["Another structure of this formula, one from Alexandria in space group P4/nmm, lies 1 meV per atom below the crystal, which counts as a tie, and has nearly the same volume.", "The magnetic order is undecided, since the lowest states are too close to rank with confidence. DFT often gives a metal weak moments that the real one lacks, so this one's may not be real."]}, "run_times": {"relaxation_and_ground_state": ["The learned potential PET-OMat, first guess at the structure, which DFT may not use (5 atoms): 5 s on 4 vCPUs (Intel Xeon).", "r²SCAN single point, 11 runs: from 5 s (5 atoms, 512 k-points, light settings) to 30 s (10 atoms, 256 k-points, spin-polarised, light settings) on 4 vCPUs (Intel Xeon), summing to 3.2 min.", "r²SCAN single point, 3 runs (10 atoms, spin-polarised): from 6 s (576 k-points) to 12 s (288 k-points, light settings) on 16 vCPUs, summing to 29 s.", "r²SCAN relaxation (5 atoms, 512 k-points, spin-polarised, 7 steps): 33 s on 4 vCPUs (Intel Xeon).", "r²SCAN relaxation, 3 runs (spin-polarised, 5 steps): from 6 s (5 atoms, 1,125 k-points) to 16 s (10 atoms, 576 k-points) on 16 vCPUs, summing to 34 s.", "r²SCAN single point with band energies (10 atoms, 576 k-points, bands at 149 k-points, spin-polarised): 11 s on 16 vCPUs (AMD EPYC).", "Together these used 35 vCPU-minutes."]}}